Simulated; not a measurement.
{"title": "The resistivity that dilute Sb adds to Cu", "method": "Plane-wave PAW DFT in our DFT code, at 570 eV with a Fermi–Dirac smearing of 0.1 eV. In a small cell of 64 sites, r²SCAN relaxed each defect from one or more shaken starts with no symmetry, and the lowest end was searched for lower electronic and magnetic states in each functional but LAK, which is run without spin, and only where r²SCAN finds no moment. A moment that gains under 0.01 eV is dropped. That form, and up to two within 0.2 eV of it, were then relaxed with their symmetry held in a large cell of 216 sites at the crystal's own lattice, which chose between them. The resistivity is that of a lone defect in the infinite metal, to all orders in the large cell's self-consistent potential (on 4×4×4 k-points), and is averaged over its equivalent sites and orientations. One at.% is one defect for each 100 of the crystal's atoms. PBEsol, RPBE and LAK take the same structure, scaled to their own volume of the crystal. It's the cold, dilute limit, with no phonons, clusters or Kondo effect, and with no spin–orbit coupling unless that is named.", "our tests": "In our r²SCAN tests on about ten symmetric defects in six good metals, a denser mesh or a smearing of 0.04 eV changed the resistivity by at most 2%, and a cell of half the size by at most 4% (or 5% for one very weak scatterer). On 28 impurities' places, about twice as many fresh starts of the same kinds found nothing lower by more than about 0.01 eV, but other kinds of start often did. The functionals' spread is no bound on the error. Where H, B, C, N, O, F, P, S, Cl or Ar stands for a host atom, it was also searched from farther off that site. That found a lower form or pair at about one site in five, as their records say. Other guests had that search only in a few roomy hosts. About 600 of the searched sites also had a wider search in VASP, which led to a still lower form or pair at about 4% of them, so some of the rest probably have one too.", "lab check": "This method passed its lab check on elemental metals. The main method differed from the measured residual resistivities of 67 solutes and vacancies, in 12 elemental metals, by 30% on average, where our limit for passing is 35%. The 6 vacancies were off by a factor of 1.6 on average (5 too high), and the 12 solutes in cobalt by a factor of 1.6 on average (11 too low). The worst was a magnetic solute, too low by a factor of 4.9 in r²SCAN, but within a quarter in three other functionals. The main method differed from 6 less certain values, among them Ru's only two, by a factor of 2.3 on average. We found no measurement for Rh, Ir or a compound.", "host": {"formula": "Cu", "structure": "fcc", "space group": "Fm-3m (225)", "a, b and c in r²SCAN, Å": [3.576, 3.576, 3.576]}, "defects": [{"defect": "Sb on the Cu site", "the added resistivity in the dilute limit, in µΩ·cm per at.%, as a mean over directions": {"r²SCAN": 4.72, "PBEsol": 4.5, "RPBE": 4.86, "LAK": 5.19}, "the methods' range, as % of their mean": 14, "that resistivity from the small cell, in r²SCAN": {"relaxed": 4.73, "with the host's atoms left on their sites": 4.8}, "the relaxed defect, in r²SCAN": {"nearest atoms' distances from it, Å (and those of their sites in the perfect crystal)": ["12 Cu at 2.62 (2.53)"], "largest move of a host atom, Å": 0.1, "swelling of the crystal at a fixed number of sites, Å³, from the stress": 11.8, "Bader charge, e": 0.07}, "search": {"starts": 1}}], "series": ["The resistivity of Sb in place of an atom in conductors for wiring", "The resistivity of foreign atoms on the Cu site of Cu"], "structures, in r²SCAN": {"crystal": {"primitive vectors, Å": [[0.0, 1.7879, 1.7879], [1.7879, 0.0, 1.7879], [1.7879, 1.7879, 0.0]], "atoms, Å": ["Cu 0 0 0"], "supercell, in primitive vectors": [[6, 0, 0], [0, 6, 0], [0, 0, 6]]}, "Sb on the Cu site": {"place in the crystal, Å": [0.0, 0.0, 0.0], "nearest atoms, from there": ["Sb 0 0 0", "Cu 1.855 1.855 0", "Cu -1.855 -1.855 0", "Cu 1.855 0 1.855", "Cu 0 -1.855 1.855", "Cu -1.855 0 -1.855", "Cu 0 1.855 -1.855", "Cu 0 1.855 1.855", "Cu -1.855 0 1.855", "Cu -1.855 1.855 0", "Cu 0 -1.855 -1.855", "Cu 1.855 0 -1.855", "Cu 1.855 -1.855 0", "Cu 0 0 3.604", "Cu 0 3.604 0", "Cu -3.604 0 0", "Cu 3.604 0 0", "Cu 0 -3.604 0", "Cu 0 0 -3.604"]}}, "run_times": ["r²SCAN relaxation of the perfect crystal in our DFT code (1 atoms): 4 s on 8 vCPUs (AMD EPYC).", "r²SCAN relaxations from several starts, without symmetry, in our DFT code (64 atoms): 595 s on 16 vCPUs (AMD EPYC).", "r²SCAN search for lower electronic states in our DFT code (64 atoms): 318 s on 16 vCPUs (AMD EPYC).", "PBEsol stresses of the perfect crystal, for its volume, in our DFT code (1 atoms): 5 s on 8 vCPUs (AMD EPYC).", "PBEsol search for lower electronic states in our DFT code (64 atoms): 118 s on 16 vCPUs (AMD EPYC).", "RPBE stresses of the perfect crystal, for its volume, in our DFT code (1 atoms): 6 s on 8 vCPUs (AMD EPYC).", "RPBE search for lower electronic states in our DFT code (64 atoms): 134 s on 16 vCPUs (AMD EPYC).", "r²SCAN relaxation in our DFT code (216 atoms): 80 s on 16 vCPUs (AMD EPYC).", "r²SCAN residual resistivity in our DFT code, 3 runs (64 to 216 atoms): 34 to 282 s each on 16 vCPUs (AMD EPYC).", "PBEsol residual resistivity in our DFT code (216 atoms): 294 s on 16 vCPUs (AMD EPYC).", "RPBE residual resistivity in our DFT code (216 atoms): 277 s on 16 vCPUs (AMD EPYC).", "LAK stresses of the perfect crystal, for its volume, in our DFT code (1 atoms): 6 s on 8 vCPUs (AMD EPYC).", "LAK residual resistivity in our DFT code (216 atoms): 376 s on 16 vCPUs (AMD EPYC).", "r²SCAN single point on the perfect supercell in our DFT code, 2 runs (64 to 216 atoms): 12 to 35 s each on 16 vCPUs (AMD EPYC).", "PBEsol single point on the perfect supercell in our DFT code (216 atoms): 30 s on 16 vCPUs (AMD EPYC).", "RPBE single point on the perfect supercell in our DFT code (216 atoms): 32 s on 16 vCPUs (AMD EPYC).", "r²SCAN stresses of the perfect crystal, for its volume, in our DFT code (1 atoms): 7 s on 8 vCPUs (AMD EPYC)."]}